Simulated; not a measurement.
{"formula": "SrHfS3", "space_group": "Pnma", "property": "refractive index and optical absorption", "method": {"name": "r²SCAN by independent particles, moved to HSE06's gap, without excitons, local fields, phonons or spin–orbit coupling", "program": "dft", "known_error": "In our tests on 54 crystals with direct gaps over 1.2 eV, it missed the refractive index measured below the gap by 3% on average, while Abbe numbers were about a quarter too high, and absorption near the edge was often only half the measured."}, "notes": ["The onsets share the error of HSE06's gap. In our tests on 150 semiconductors to which it gave 1 to 4 eV, HSE06 missed the measured gap by 0.3 eV on average, and was up to about 1 eV too narrow in ionic ones.", "The remaining notes are on the crystal's structure and ground state.", "The gap in r²SCAN is typically 20 to 30% too narrow, by our tests.", "With spin–orbit coupling a gap in r²SCAN is usually too narrow, so it needn't be nearer the real one than the gap without."], "caution": "Some of these results are doubtful; see the notes after them.", "structure": {"cell": {"a": 7.088, "b": 9.746, "c": 6.741}, "sites": [["Sr", "4c", 0.0768, 0.25, 0.4768], ["Hf", "4a", 0, 0, 0], ["S", "4c", 0.4823, 0.25, 0.5941], ["S", "8d", 0.1981, 0.548, 0.694]], "relaxed_in": "r²SCAN", "starting_structure": "a calculated one from the Materials Project"}, "values": {"refractive_index_at_long_wavelengths": 2.65, "electronic_permittivity": 7.03, "refractive_index_at_589_nm": 2.99, "refractive_index_at_589_nm_by_polarisation": {"along a": 3.01, "along b": 2.99, "along c": 2.95}, "birefringence_at_long_wavelengths": 0.041, "birefringence_at_589_nm": 0.059, "abbe_number": null, "onset_of_direct_absorption_at_1_per_μm_eV": 2.38, "onset_above_band_gap_eV": 0.06, "onset_of_direct_absorption_at_10_per_μm_eV": 2.68, "direct_absorption_at_589_nm_per_μm": 0, "efficiency_of_an_ideal_solar_cell_0.5_μm_thick_by_direct_absorption_percent": 14.5}, "ground_state": {"method": "r²SCAN", "program": "dft", "energy_above_hull_meV_per_atom": 7, "magnetic_order": "none"}, "notes_on_the_results": {"notes": ["Every transition is moved up by 0.50 eV, which makes the least direct gap 2.32 eV, as in HSE06. That is also its band gap.", "The transition across r²SCAN's least direct gap, at Γ, is allowed: its Kane energy 2|p|²/m is 1.48 eV, as a mean over polarisations (1.8 along a, 0.00 along b and 2.6 along c). That is summed over the 2 transitions within about 0.03 eV of the lowest. Another strong transition lies only 0.04 eV higher, and isn't counted.", "The polarisations' onsets lie close together: their spread, from where one reaches 1 per μm to where all do, is 0.03 eV.", "Up to 9 eV, the mean ε₂, smoothed, has peaks of 11 at 4.3 eV and 6.6 at 8.4 eV.", "The mean index rises by 0.5021 from 656 to 486 nm, for an Abbe number of 4.0, which doesn't count, since the crystal absorbs at or near those wavelengths.", "Sunlight (AM1.5G) offers 8.6 mA/cm² above the band gap of 2.32 eV, of which a film 500 nm thick on a mirror, with no reflection at its front, absorbs 7.8. With only the radiative loss of a perfect absorber with that gap, a film's efficiency would be 14.5%.", "Spin–orbit coupling, which is left out, narrows the least direct gap by 0.10 eV, and may move the onsets by as much.", "The remaining notes are on the crystal's structure and ground state.", "The crystal lies 7 meV per atom above another structure of this formula, one from OQMD in space group Pnma too but with its atoms arranged differently."]}, "run_times": {"this_property": ["HSE06 single point with band energies (20 atoms, 24 k-points, bands at 5 k-points): 46 s on 16 vCPUs (AMD EPYC).", "r²SCAN single point with independent-particle optics, 2 runs (20 atoms, 36 k-points): 28 s (1 k-point for the optics, 74 empty bands) and 9.7 min (127 empty bands) on 4 vCPUs (AMD EPYC).", "Together these used 53 vCPU-minutes."]}}